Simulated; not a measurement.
{"formula": "Ba2Mg12Sn7", "space_group": "P-3", "property": "surface energy and band edges", "of": {"face": "(0 0 0 1)", "termination": "BaMg6Sn3, with Sn at 1.16 Å beneath it as cut"}, "method": {"name": "r²SCAN on a slab, with HSE06 for the band edges that are marked so", "program": "dft", "known_error": "In our tests on ten faces, ionisation energies were on average 0.4 eV off in HSE06 and 0.8 in r²SCAN, and up to 1.1 and 1.7 too low (MgO), and seven faces' affinities 0.3 and 0.4 eV off on average, and up to 0.9 and 1.2; the surface energy is untested."}, "notes": ["The slab is bare and stoichiometric. A learned potential (PET-OMat) chose its cut and starting positions, from which r²SCAN relaxed it, with its middle held. A reconstruction may have been missed.", "The remaining notes are on the crystal's structure and ground state.", "With spin–orbit coupling a gap in r²SCAN is usually too narrow, so it needn't be nearer the real one than the gap without."], "caution": "Some of these results are doubtful; see the notes after them.", "values": {"surface_energy_J_per_m2": 0.66, "ionisation_energy_eV": 3.47, "electron_affinity_eV": 3.36, "ionisation_energy_hse06_eV": 3.51, "electron_affinity_hse06_eV": 3.38, "gap_at_face_eV": 0.11, "tensile_surface_stress_averaged_over_directions_N_per_m": 0.4, "outer_atoms_move_out_from_slab_middle_A": {"Ba": -0.06, "Mg": {"least": -0.46, "greatest": -0.06}, "Sn": 0.11}}, "structure": {"cell": {"a": 11.712, "c": 4.684}, "sites": [["Ba", "2d", "1/3", "2/3", 0.2422], ["Mg", "6g", 0.0508, 0.4279, 0.7499], ["Mg", "6g", 0.1137, 0.2581, 0.2409], ["Sn", "1a", 0, 0, 0], ["Sn", "6g", 0.1157, 0.7039, 0.7438]], "relaxed_in": "r²SCAN", "starting_structure": "a calculated one from the Alexandria database", "slab": {"atoms": 105, "thickness_A": 23.4, "surface_cell": {"a": 11.71, "b": 11.71, "gamma": 120.0}}}, "ground_state": {"method": "r²SCAN", "program": "dft", "energy_above_hull_meV_per_atom": 0, "magnetic_order": "none"}, "notes_on_the_results": {"notes": ["Relaxing forms new Mg–Sn bonds of 3.13 Å in place of severed ones.", "It moves Sn atoms by up to 1.7 Å, so the values are of a face that has rearranged, and may no longer end as it was cut.", "Relaxed in a learned potential, the crystal itself gains a little by distorting, which may have lowered this surface energy by up to 0.04 J/m².", "The cut breaks 10.1 Mg–Sn (2.92 to 3.08 Å) and 5.1 Ba–Sn (3.65 Å) bonds per nm², besides 12.6 Mg–Mg (3.41 to 3.57 Å) and 5.1 Ba–Mg (3.89 Å) contacts, for the two new faces together.", "The values leave out spin–orbit coupling, which takes the crystal's gap from 0.11 to 0.00 eV, and can move both band edges. If it inverts the bands, the real face may have states that cross the gap.", "The remaining notes are on the crystal's structure and ground state.", "In r²SCAN, a gap as narrow as this crystal's is often half the real one, or less.", "Spin–orbit coupling takes the ground state's density of states at the Fermi level from 0.00 to 0.03 per eV per atom."]}, "run_times": {"this_property": ["The learned potential PET-OMat, first guess at the structure, which DFT may not use (21 atoms): 7 s on 4 vCPUs (AMD EPYC).", "The learned potential PET-OMat, screening and relaxations of candidate slabs, 4 runs: from 1.8 min (at most 128 atoms, 1 face) to 12 min (at most 128 atoms, 14 faces) on 16 vCPUs (AMD EPYC), summing to 20 min.", "r²SCAN single point, 27 runs: from 15 s (21 atoms, 72 k-points) to 9.8 min (210 atoms, 6 k-points, cell with vacuum) on 16 vCPUs, summing to 76 min.", "r²SCAN relaxation in a fixed cell, 16 runs (cell with vacuum): from 49 s (42 atoms, 10 k-points, 5 steps) to 20 min (210 atoms, 4 k-points, 13 steps) on 16 vCPUs, summing to 67 min.", "HSE06 single point with band energies, 2 runs (21 atoms, 36 k-points): 43 s (bands at 3 k-points) and 61 s (bands at 7 k-points) on 32 vCPUs (AMD EPYC).", "r²SCAN single point with band energies, 2 runs (21 atoms, bands at 1 k-point): 16 s (36 k-points) and 18 s (45 k-points) on 4 vCPUs (Intel Xeon).", "r²SCAN single point with band energies, 2 runs (cell with vacuum): 4.0 min (105 atoms, 9 k-points, bands at 6 k-points) and 22 min (210 atoms, 6 k-points, bands at 10 k-points) on 16 vCPUs (Intel Xeon).", "HSE06 single point, 4 runs (cell with vacuum): from 3.6 min (63 atoms, 4 k-points) to 8.2 min (84 atoms, 3 k-points) on 16 vCPUs (Intel Xeon), summing to 23 min.", "Together these used 58 vCPU-hours.", "These runs were for 6 cuts of its faces together."]}}